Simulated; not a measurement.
{"formula": "AsO2", "space_group": "Pnma", "property": "doping limits", "method": {"name": "r²SCAN+rVV10 supercells of the charged native defects, at one k-point, corrected for their size, and set against HSE06's band edges", "program": "VASP 6.6.1, with our DFT code for the band edges and the permittivity, and pydefect 0.10.1 for the correction", "known_error": "Where two crystals' limits differed by 0.75 eV or more, the one with the lower value had reached the higher measured carrier density in 26 of 26 p-type pairs, mostly against three oxides, and 36 of 47 n-type ones, and in wide gaps the limits can be too hopeful by 0.7 eV or more."}, "notes": ["A limit is the Fermi level at which the first of these native defects costs nothing, and says nothing of whether a dopant dissolves or is shallow.", "The remaining notes are on the crystal's structure and ground state.", "The gap in r²SCAN+rVV10 is typically 20 to 30% too narrow, by our tests."], "caution": "Some of these results are doubtful; see the notes after them.", "structure": {"cell": {"a": 8.458, "b": 5.242, "c": 7.251}, "sites": [["As", "4c", 0.0722, 0.25, 0.1731], ["As", "4c", 0.2665, 0.25, 0.8044], ["O", "4c", 0.2495, 0.25, 0.0555], ["O", "4c", 0.4069, 0.25, 0.4434], ["O", "8d", 0.0846, 0.5045, 0.321]], "relaxed_in": "r²SCAN+rVV10", "starting_structure": "a measured one from the Crystallography Open Database"}, "values": {"host_band_gap_eV": 5.53, "p_type_limit_above_valence_band_eV": null, "n_type_limit_below_conduction_band_eV": 1.83, "growth_for_these_limits": "the best for each doping"}, "ground_state": {"method": "r²SCAN+rVV10", "program": "our DFT code", "energy_above_hull_meV_per_atom": 0, "magnetic_order": "none"}, "notes_on_the_results": {"notes": ["The limits are from vacancies of As and O; interstitial As and O; the antisites As on O and O on As. Net charges are in brackets, with any spin. The elements' usual charges are no guide here, so each is taken with its electrons paired at growing charges of both signs, up to one that is too great for it, and beyond 4 only as far as its ions' full charges lead. Unpaired electrons are tried where one of those states has a level for them. A listed state needn't be the defect's stable one anywhere in the gap, and at a high charge may include carriers that the host traps beside it. A defect that rebuilds its bonds in a way that wasn't calculated may cost less, which would make a limit too hopeful. The supercell has 96 atoms, and its images lie 11.1 Å apart. There, at one mean-value k-point, away from Γ, VASP relaxed 160 defect structures with PBEsol, and then, with r²SCAN+rVV10, each defect's best at each charge that it held. A relaxation stops, often at its first step in the second functional, once it is predicted to gain under 4 meV more in the first or 8 meV in the second, and that gain is counted. One that runs out of steps may have up to 50 meV left. The size correction (after Kumagai and Oba) uses a static permittivity of 5.6 to 14.2 by axis.", "Aligned by the mean electrostatic potential, HSE06's valence-band top lies 0.57 eV below r²SCAN+rVV10's, and its conduction-band bottom 0.52 eV above r²SCAN+rVV10's, whose gap is 4.45 eV with the supercell's settings. The chemical potentials are bounded by the crystal's competing phases, calculated in our DFT code with r²SCAN+rVV10 at 0 K, and by O₂ at 1000 K and 1 bar, with free energies from CODATA and the NIST-JANAF tables. Any lower form of its own formula is ignored.", "p-type limit: not settled, since the whole cell rearranged around one form of the O vacancy (2+), interstitial As (3+) and one form of As on O (3+), which might pin first. The structures that did settle put it at 1.12 eV or more, counted from the valence-band top into the gap. With the Fermi level at that value, As on O (3+) costs nothing. This is with chemical potentials, counted from the elements at 0 K, of −1.58 eV for As and −1.14 eV for O, in equilibrium with solid As₂O₅ from the Materials Project.", "In that growth, with the Fermi level at the valence-band top, the formation energies, in the order in which the donors would pin it, are −3.36 eV for As on O (3+), −1.26 eV for the O vacancy (2+), −1.06 eV for interstitial As (2+, spin 1/2), −0.29 eV for the O vacancy (+, spin 1/2), 0.08 eV for As on O (2+, spin 1/2), 0.41 eV for interstitial As (+), 2.07 eV for As on O (+) and 5.78 eV for O on As (+). For the As vacancy (+), the As vacancy (3+), the O vacancy (4+), interstitial As (5+), interstitial O (2+), interstitial O (4+), As on O (5+), As on O (7+), a lower form of As on O (2+, spin 1/2), As on O (4+) and O on As (3+) there is only a rough estimate from PBEsol, by which each would pin the Fermi level later. As on O (3+) has 3 O at 1.75 to 2.04 Å, where O had 1 As at 1.63 Å (of which 1 As is now 3.78 Å away), and lies 2.5 Å off the site, and 2 As atoms have moved 1.1 Å away from the defect's site.", "n-type limit: 1.83 eV, counted from the conduction-band bottom into the gap. With the Fermi level there, interstitial O (2−) costs nothing. This is in the growth that favours n-type doping most, with chemical potentials, counted from the elements at 0 K, of −1.44 eV for As and −1.21 eV for O, in equilibrium with solid As₂O₃ from the Materials Project.", "In that growth, with the Fermi level at the conduction-band bottom, the formation energies, in the order in which the acceptors would pin it, are −3.66 eV for interstitial O (2−), −4.51 eV for the As vacancy (3−), −4.40 eV for interstitial O (3−, spin 1/2), −7.24 eV for the As vacancy (5−), −5.71 eV for interstitial O (4−), −2.71 eV for the O vacancy (2−), −5.16 eV for the As vacancy (4−, spin 1/2), −1.60 eV for the As vacancy (2−, spin 1/2), −2.32 eV for O on As (3−, spin 1), −2.58 eV for O on As (4−, spin 1/2), −0.94 eV for interstitial As (3−), −0.60 eV for As on O (3−), −0.15 eV for interstitial O (−, spin 1/2), 0.25 eV for O on As (2−, spin 1/2), 1.28 eV for As on O (2−, spin 1/2), 2.37 eV for interstitial As (−), 2.43 eV for As on O (−), 2.66 eV for the As vacancy (−, spin 1) and 3.13 eV for O on As (−). For a lower form of the As vacancy (−, spin 1), the O vacancy (4−), a lower form of interstitial As (−), interstitial As (2−), interstitial As (4−), As on O (4−), O on As (5−) and O on As (7−) there is only a rough estimate from PBEsol, by which each would pin the Fermi level later. Interstitial O (2−) has 2 As at 1.77 to 1.96 Å, and one O atom has moved 1.0 Å away from it.", "HSE06 often falls short in a gap this wide. DD-RSH-CAM, a hybrid whose exact exchange follows the crystal's screening in r²SCAN, puts the band edges 7.2 eV apart, by our DFT code and without spin–orbit coupling. In oxides that is often 0.5 eV or more too wide. With its edges in place of HSE06's, the same defects would give an n-type limit of 2.55 eV. In our tests on four oxides and nitrides, published n-type limits lay within about 0.2 eV of DD-RSH-CAM's, and three p-type ones between the two hybrids'.", "The O vacancy (−) is left out, since it doesn't hold that charge here, and gives electrons to the conduction band or to distant atoms. Whether a defect holds a charge was tested only in PBEsol or r²SCAN, so a state that is left out might be held with the Fermi level between r²SCAN's band edge and HSE06's.", "The remaining notes are on the crystal's structure and ground state.", "Only estimates put some other structures of this formula higher, so one may still be lower. They rest partly on a stored DFT result in ABINIT's r²SCAN, shifted by a fit to the scale of our DFT code's r²SCAN+rVV10, and partly on structures that a learned potential relaxed, and DFT didn't."]}, "run_times": {"this_property": ["Our DFT code, r²SCAN single point, 2 runs (24 atoms): 12 s (36 k-points) and 29 s (120 k-points) on 4 vCPUs (AMD EPYC).", "Our DFT code, r²SCAN single point with band energies, 3 runs (24 atoms, 36 k-points): from 8 s (bands at 27 k-points) to 12 s (bands at 66 k-points) on 16 vCPUs (AMD EPYC), summing to 31 s.", "Our DFT code, r²SCAN single point with band energies (24 atoms, 64 k-points, bands at 4 k-points): 18 s on 4 vCPUs (AMD EPYC).", "Our DFT code, HSE06 single point with band energies (24 atoms, 24 k-points, bands at 4 k-points): 97 s on 16 vCPUs (AMD EPYC).", "Our DFT code, r²SCAN DFPT Γ-point phonons, permittivity and Born charges with their ground state (24 atoms, 36 k-points, further k-points of its own for the field's response): 63 s on 16 vCPUs (AMD EPYC).", "pydefect, finite-size charge corrections, 189 runs: 2 to 6 s each on 4 vCPUs, summing to 8.1 min.", "Our DFT code, r²SCAN DFPT permittivity and Born charges with their ground state (24 atoms, 36 k-points, further k-points of its own for the field's response): 20 s on 16 vCPUs (AMD EPYC).", "Our DFT code, RPA@r²SCAN dielectric matrix at one q-point with its ground state (24 atoms, 2 k-points, 1,341 empty bands, 150 eV screening cutoff): 34 s on 16 vCPUs (AMD EPYC).", "Our DFT code, DD-RSH-CAM single point (24 atoms, 24 k-points): 84 s on 16 vCPUs (AMD EPYC).", "Our DFT code, DD-RSH-CAM's screened stand-in single point with band energies (24 atoms, 24 k-points, bands at 4 k-points): 1.9 min on 16 vCPUs (AMD EPYC).", "Its runs, timed or not, include those on the perfect crystal, and any on an element, but not those behind its hull of competing phases."]}}